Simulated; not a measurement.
{"formula": "WMoS4", "space_group": "Cmm2", "property": "point defect", "of": {"defect": "Mo on W's site"}, "method": {"name": "r²SCAN+rVV10 supercell at one k-point, searched from several starting structures in PBEsol, corrected for its size, and set against HSE06's band edges", "program": "VASP 6.6.1, with our DFT code for the band edges and the permittivity, and pydefect 0.10.1 for the correction", "known_error": "This sort of defect wasn't checked systematically, but donors' levels deeper than 0.1 eV were 0.4 eV from measured ones on average, and anion vacancies' 0.6 eV; formation energies were 0.5 eV off for Schottky and Frenkel pairs, nearly all in halides, and a like calculation of neutral oxygen vacancies was 0.8 eV off."}, "notes": ["Charges from +2 to −2 were calculated, in a supercell of 48 atoms whose images lie 9.6 Å apart. There, at one mean-value k-point, away from Γ, VASP relaxed 13 defect structures with PBEsol, and then, with r²SCAN+rVV10, the best at each charge that the defect held. A relaxation stops, often at its first step in the second functional, once it is predicted to gain under 4 meV more in the first or 8 meV in the second, and that gain is counted. One that runs out of steps may have up to 50 meV left. The size correction (after Kumagai and Oba) uses a static permittivity of 5.3 to 14.0 by axis.", "Where Mo has a partly filled d or f shell, its levels are less sure, since r²SCAN misplaces such a shell.", "An electron that might trap itself beside it wasn't sought. Only the nearest neighbours are listed, so longer bonds may be left out."], "caution": "The crystal's structure or ground state is in some doubt; see the notes after the results.", "values": {"host_band_gap_eV": 1.53, "stable_charges": [0], "transition_levels": [], "formation_energy_with_fermi_level_at_valence_band_top_eV": {"0": -0.03}, "formation_energy_with_fermi_level_in_mid_gap_eV": -0.03, "growth_for_these_energies": {"favours_the_defect": "most", "chemical_potentials_from_elements_at_0_K_eV": {"Mo": -0.23, "W": 0.0}, "in_equilibrium_with": ["solid MoS₂ from the Materials Project"]}}, "structure": {"cell": {"a": 3.179, "b": 12.644, "c": 5.488}, "sites": [["W", "2a", 0, 0, 0], ["Mo", "2b", 0, 0.5, 0.4978], ["S", "4e", 0, 0.1233, 0.3318], ["S", "4e", 0, 0.3769, 0.833]], "relaxed_in": "r²SCAN+rVV10", "starting_structure": "a calculated one from the Open Quantum Materials Database"}, "ground_state": {"method": "r²SCAN+rVV10", "program": "our DFT code", "energy_above_hull_meV_per_atom": 3, "magnetic_order": "none"}, "notes_on_the_results": {"notes": ["Aligned by the mean electrostatic potential, HSE06's valence-band top lies 0.26 eV below r²SCAN+rVV10's, and its conduction-band bottom 0.19 eV above r²SCAN+rVV10's, whose gap is 1.08 eV with the supercell's settings. These values leave out spin–orbit coupling, which narrows the ground state's gap by 0.05 eV. Unless it is said below, a deep level stays put while those edges move, so its depth changes by that edge's shift.", "The defect is neutral at every Fermi level, with no level in the gap.", "At a charge of 0, it has 6 S at 2.40 Å, where W had 6 S at 2.40 Å.", "These energies put the crystal 3 meV per atom above its competing phases of other formulas, which is within the functional's error, so it is taken as level with them, which narrows the chemical potentials' range or fixes them.", "When neutral it costs about nothing, so it mixes freely with the host.", "The remaining notes are on the crystal's structure and ground state.", "At its size, the gap in r²SCAN+rVV10 is typically 20 to 40% too narrow, by our tests, and can be under half the real one."]}, "run_times": {"this_property": ["Our DFT code, r²SCAN single point, 2 runs (6 atoms): 5 s (120 k-points) and 9 s (360 k-points) on 4 vCPUs (AMD EPYC).", "Our DFT code, r²SCAN single point with band energies, 4 runs (6 atoms): from 6 s (120 k-points, bands at 35 k-points) to 8 s (162 k-points, bands at 4 k-points) on 4 vCPUs (AMD EPYC), summing to 30 s.", "Our DFT code, HSE06 single point with band energies (6 atoms, 162 k-points, bands at 3 k-points): 60 s on 16 vCPUs (AMD EPYC).", "Our DFT code, r²SCAN DFPT Γ-point phonons, permittivity and Born charges with their ground state (6 atoms, 160 k-points, further k-points of its own for the field's response): 25 s on 16 vCPUs (AMD EPYC).", "pydefect, finite-size charge corrections, 12 runs: 2 to 4 s each on 4 vCPUs, summing to 35 s.", "Its runs, timed or not, include those on the perfect crystal, and any on an element, but not those behind its hull of competing phases."]}}